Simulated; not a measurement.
{"formula": "La2ZnSn", "space_group": "P2_1/m", "property": "Bader charges", "method": {"name": "r²SCAN, with Bader's analysis of the density", "program": "our DFT code", "known_error": "In our tests on over 100 crystals, our DFT code's and VASP's mean charges of an element differed by 0.01 e in the median, and by about 0.3 e at most, in perchlorates, where our DFT code's match a calculation with all the electrons."}, "notes": ["Sites are numbered by element in the order of the structure's list, and are given only where an element's atoms differ by 0.05 e or more.", "A Bader charge is not an oxidation state: in a salt it's usually smaller, and in an alloy it also counts how the atoms share the space.", "Our own script averages the atoms' charges, and gives any maximum of the density on a bond between two like atoms of a non-metal or metalloid to those atoms.", "The values leave out spin–orbit coupling.", "The remaining notes are on the crystal's structure and ground state.", "r²SCAN can give a metal moments that are too large, or that the real one lacks, and can choose the wrong order."], "caution": "Some of these results are doubtful; see the notes after them.", "structure": {"cell": {"a": 6.42, "b": 4.42, "c": 9.119, "beta": 110.4}, "sites": [["La", "2e", 0.203, 0.25, 0.4164], ["La", "2e", 0.7256, 0.25, 0.9394], ["Zn", "2e", 0.153, 0.25, 0.7863], ["Sn", "2e", 0.6379, 0.25, 0.2909]], "relaxed_in": "r²SCAN", "starting_structure": "a calculated one from the Alexandria database"}, "values": {"mean_charges_e": null}, "ground_state": {"method": "r²SCAN", "program": "our DFT code", "energy_above_hull_meV_per_atom": 53, "magnetic_order": "antiferromagnetic"}, "notes_on_the_results": {"notes": ["A run for this analysis departs from the ground state's: a moment differs by 0.29 μB. So one of the two isn't converged, or they are in different states. For that reason its figures, which follow, don't count as the crystal's values.", "Bader charges, in e, as each element's mean: La +1.26, Zn −0.99 and Sn −1.52.", "Where an element's atoms differ, their charges by site are: La1 +1.30 and La2 +1.22.", "The atoms' regions have mean volumes, in Å³, of: La 27.8, Zn 27.5 and Sn 38.1."]}, "run_times": {"this_property": ["Our DFT code, r²SCAN single point with Bader charges (16 atoms, 192 k-points, spin-polarised): 16 min on 32 vCPUs (Intel Xeon).", "Our DFT code, r²SCAN single point with Bader charges (16 atoms, 192 k-points, spin-polarised): 4.7 min on 16 vCPUs (Intel Xeon).", "Together these used 9.6 vCPU-hours."]}}